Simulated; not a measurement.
{"formula": "Ge(SeO3)2", "space_group": "P2_1/c", "property": "point defect", "of": {"defect": "N on O's site", "site": ["O", "4e", 0.2839, 0.1604, 0.9828]}, "method": {"name": "HSE06 supercell at one k-point, with the atoms held where r²SCAN left them after a search in PBEsol, and corrected for its size", "program": "VASP 6.6.1, with our DFT code for the band gap and the permittivities, and pydefect 0.10.1 for the correction", "known_error": "Only two deep acceptors' levels were checked, which were 0.06 and 0.13 eV deeper than measured."}, "notes": ["The remaining notes are on the crystal's structure and ground state.", "The gap in r²SCAN is typically 20 to 30% too narrow, by our tests."], "caution": "Some of these results are doubtful; see the notes after them.", "structure": {"cell": {"a": 5.067, "b": 6.879, "c": 8.83, "beta": 124.1}, "sites": [["Ge", "2a", 0, 0, 0], ["Se", "4e", 0.3106, 0.1727, 0.7964], ["O", "4e", 0.1951, 0.0891, 0.242], ["O", "4e", 0.2882, 0.7128, 0.5872], ["O", "4e", 0.2839, 0.1604, 0.9828]], "relaxed_in": "r²SCAN", "starting_structure": "a calculated one from the Materials Project"}, "values": {"host_band_gap_eV": 5.83, "stable_charges": null, "transition_levels": [{"charges": "+3/0", "above_valence_band_eV": null, "below_conduction_band_eV": null}, {"charges": "0/-1", "above_valence_band_eV": 2.51, "below_conduction_band_eV": 3.32}]}, "ground_state": {"method": "r²SCAN", "program": "our DFT code", "energy_above_hull_meV_per_atom": 0, "magnetic_order": "none"}, "notes_on_the_results": {"notes": ["Charges from +3 to −1 were calculated, in a supercell of 72 atoms whose images lie 10.1 Å apart. There, at one mean-value k-point, away from Γ, VASP relaxed 18 defect structures with PBEsol, and then, with r²SCAN, the best at each charge that the defect held. A relaxation stops, often at its first step in the second functional, once it is predicted to gain under 4 meV more in the first or 8 meV in the second, and that gain is counted. One that runs out of steps may have up to 50 meV left. The size correction (after Kumagai and Oba) uses a static permittivity of 6.4 to 8.9 by axis. Of three sites it is on the one that is lowest at a charge of −1, by 0.08 and 0.21 eV in PBEsol. Its other charges were started only there, and on another site its levels may differ.", "VASP then ran HSE06 on five of the defect's structures and on the perfect cell, with the atoms held. Those are the states that were stable in r²SCAN or might become so, and the hybrid hasn't tested any other charge. The valence-band top is the perfect cell's highest level, moved by r²SCAN's step from its k-point to the true top, and the gap of 5.8 eV is HSE06's by our DFT code.", "The study in r²SCAN has these doubts. The closed shell at a charge of +1 came out unstable beside a stable open one, from whose structure it wasn't started. So a lower form or spin of it may have been missed, and its energy and levels aren't settled. The hybrid ran only on its structures, so a level beside a charge of +1 isn't settled here either.", "As the Fermi level rises through the gap, the defect's charge seems to go from +3 to 0, then −1. (+3/0) isn't settled, and came out 1.64 eV above the valence-band top and 4.18 eV below the conduction-band bottom. It takes more than one electron at once (negative U), and there the charge +2 lies 0.00 eV higher and +1 lies 0.53 eV higher. (0/−1) lies 2.51 eV above the valence-band top and 3.32 eV below the conduction-band bottom.", "Counting from the valence-band top, the study from r²SCAN's energies, in the same gap, has (+3/0) at 1.60 eV; (0/−1) at 2.53 eV. Not all of that study's levels are settled.", "At a charge of −1, it has 1 Se at 1.71 Å and 1 Ge at 1.86 Å, where O had 1 Se at 1.73 Å and 1 Ge at 1.89 Å. At a charge of 0, with one unpaired electron and 78% of the atoms' spin on one N, it has 1 Se at 1.82 Å and 1 Ge at 1.94 Å, where O had 1 Se at 1.73 Å and 1 Ge at 1.89 Å. At a charge of +3, it has 1 O at 1.17 Å, where O had 1 Se at 1.73 Å and 1 Ge at 1.89 Å (of which 1 Ge is now 2.80 Å away and 1 Se is now 2.14 Å away), and lies 1.2 Å off the site, and one Se atom has moved 1.2 Å away from the defect's site.", "No charge more positive than +3 was calculated, though it may reach one, so a level may be missing. Only the nearest neighbours are listed, so longer bonds may be left out.", "HSE06 often makes so wide a gap too narrow, by a few tenths of an eV or, in the widest, by over 2 eV, so levels may lie further from one edge or both than is given, and one just inside the true gap may be missed."]}, "run_times": {"this_property": ["Our DFT code, r²SCAN single point (18 atoms, 40 k-points): 8 s on 4 vCPUs (AMD EPYC).", "Our DFT code, HSE06 single point with band energies (18 atoms, 24 k-points, bands at 5 k-points): 74 s on 16 vCPUs (AMD EPYC).", "Our DFT code, r²SCAN single point with band energies (18 atoms, 72 k-points, bands at 4 k-points): 12 s on 4 vCPUs (AMD EPYC).", "Our DFT code, r²SCAN DFPT Γ-point phonons, permittivity and Born charges with their ground state (18 atoms, 40 k-points, further k-points of its own for the field's response): 30 s on 16 vCPUs (AMD EPYC).", "pydefect, finite-size charge corrections, 23 runs: 2 to 4 s each on 4 vCPUs, summing to 70 s.", "Its runs, timed or not, include those on the perfect crystal, and the semilocal search for the defect's structures."]}}